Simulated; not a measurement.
{"formula": "SrNb2O3(PO4)2", "space_group": "R-3m", "property": "phonon spectrum", "method": {"name": "harmonic phonons by finite displacements in r²SCAN", "program": "Our DFT code for the forces and phonopy 4.13 for the interpolation, with our own scripts for the force constants and sums", "known_error": "In our tests of r²SCAN, 11 of 136 crystals with a measured structure had an imaginary mode, and in 7 crystals whose lowest mode was at 20i to 73i cm⁻¹, VASP's lay within 9 cm⁻¹ of it."}, "notes": ["The force constants are from frozen waves at 4 distinct wavevectors, on a superlattice that is at least 10 Å across.", "The LO–TO splitting is from Born charges and ε∞ found by perturbation theory in our DFT code with r²SCAN.", "The optical frequencies at Γ are without the shift of the longitudinal modes.", "The zone's boundary is listed only where a wave doubles the cell.", "The dispersion's lines are in the reciprocal axes of the conventional cell, and run from Γ up to the wave that doubles the primitive cell. A point with * is interpolated, which is least sure for the lowest branches, and can make a real mode imaginary. At ζ = 0 the longitudinal modes have their shift for that direction.", "A negative frequency is an imaginary one.", "Wavevectors q are in the reciprocal axes of the conventional cell.", "The remaining notes are on the crystal's structure and ground state.", "The gap in r²SCAN is typically 20 to 30% too narrow, by our tests."], "caution": "Some of these results are doubtful; see the notes after them.", "values": {"has_imaginary_modes": true, "most_imaginary_frequency_cm-1": -110, "most_imaginary_at": "q = (0, 0, 3/2)", "highest_frequency_cm-1": 1219, "optical_frequencies_at_gamma_cm-1": [-110, -87, -87, 57, 57, 134, 136, 136, 137, 137, 147, 151, 164, 164, 207, 207, 216, 278, 292, 292, 334, 334, 385, 400, 400, 413, 413, 416, 528, 546, 546, 558, 586, 586, 590, 590, 912, 912, 918, 918, 959, 1037, 1065, 1172, 1199], "highest_longitudinal_frequency_at_gamma_cm-1": 1219, "frequencies_at_zone_boundary_cm-1": {"q = (0, 0, 3/2)": [-110, -46, -46, 27, 27, 47, 47, 75, 124, 124, 134, 142, 142, 144, 144, 149, 151, 211, 211, 234, 296, 296, 325, 332, 332, 400, 400, 414, 414, 415, 426, 546, 546, 555, 556, 587, 587, 589, 589, 913, 913, 918, 918, 1033, 1037, 1092, 1199, 1219], "q = (0, 1/2, 1)": [-78, -36, 45, 56, 108, 108, 126, 128, 137, 139, 149, 149, 164, 185, 196, 219, 229, 235, 251, 275, 281, 288, 293, 321, 328, 359, 374, 375, 393, 421, 428, 526, 534, 551, 594, 596, 600, 617, 770, 844, 918, 919, 998, 1004, 1105, 1116, 1150, 1163], "q = (1/2, 0, 1/2)": [-75, 39, 40, 60, 76, 97, 121, 126, 133, 136, 137, 151, 180, 204, 211, 217, 224, 241, 250, 274, 282, 285, 295, 315, 328, 355, 374, 378, 389, 416, 431, 526, 535, 553, 590, 599, 606, 611, 771, 845, 918, 919, 998, 1004, 1102, 1121, 1146, 1164]}, "dispersion_cm-1": {"(ζ, 0, 0)": {"ζ = 0": [-110, -87, -83, 0, 0, 0, 57, 65, 134, 136, 137, 137, 147, 151, 160, 164, 207, 207, 216, 278, 279, 292, 334, 334, 361, 385, 400, 400, 413, 413, 416, 528, 546, 558, 584, 586, 590, 590, 703, 912, 919, 919, 959, 1037, 1065, 1089, 1172, 1199], "ζ = 3/4*": [-89, -14, 40, 50, 53, 83, 97, 115, 130, 132, 137, 153, 156, 188, 195, 200, 204, 214, 222, 234, 267, 289, 319, 329, 339, 379, 384, 390, 404, 415, 432, 528, 537, 551, 588, 595, 597, 606, 734, 868, 916, 918, 973, 1021, 1057, 1121, 1173, 1184], "ζ = 1*": [-110, -64, -64, 39, 39, 45, 45, 61, 125, 125, 134, 141, 141, 150, 150, 151, 159, 210, 210, 231, 295, 295, 325, 333, 333, 400, 400, 413, 413, 415, 426, 546, 546, 554, 557, 586, 586, 590, 590, 913, 913, 918, 918, 1033, 1037, 1092, 1199, 1218], "ζ = 3/2": [-78, -36, 45, 56, 108, 108, 126, 128, 137, 139, 149, 149, 164, 185, 196, 219, 229, 235, 251, 275, 281, 288, 293, 321, 328, 359, 374, 375, 393, 421, 428, 526, 534, 551, 594, 596, 600, 617, 770, 844, 918, 919, 998, 1004, 1105, 1116, 1150, 1163]}, "(ζ, ζ, 0)": {"ζ = 0": [-110, -87, -83, 0, 0, 0, 57, 65, 134, 136, 137, 137, 147, 151, 160, 164, 207, 207, 216, 278, 279, 292, 334, 334, 361, 385, 400, 400, 413, 413, 416, 528, 546, 558, 584, 586, 590, 590, 703, 912, 919, 919, 959, 1037, 1065, 1089, 1172, 1199], "ζ = 1/3*": [-7, 22, 63, 99, 108, 113, 128, 129, 150, 154, 157, 168, 201, 206, 214, 218, 229, 234, 237, 242, 264, 295, 304, 317, 326, 326, 389, 393, 402, 404, 406, 515, 534, 567, 581, 603, 609, 610, 805, 805, 928, 929, 1000, 1001, 1107, 1114, 1149, 1149], "ζ = 1/2": [-78, -36, 45, 56, 108, 108, 126, 128, 137, 139, 149, 149, 164, 185, 196, 219, 229, 235, 251, 275, 281, 288, 293, 321, 328, 359, 374, 375, 393, 421, 428, 526, 534, 551, 594, 596, 600, 617, 770, 844, 918, 919, 998, 1004, 1105, 1116, 1150, 1163]}, "(0, 0, ζ)": {"ζ = 0": [-110, -87, -87, 0, 0, 0, 57, 57, 134, 136, 136, 137, 137, 151, 164, 164, 190, 207, 207, 216, 292, 292, 324, 334, 334, 400, 400, 413, 413, 416, 426, 546, 546, 553, 558, 586, 586, 590, 590, 912, 912, 919, 919, 1033, 1037, 1092, 1199, 1219], "ζ = 3/4*": [-110, -73, -73, 32, 32, 48, 51, 51, 127, 127, 134, 141, 141, 151, 155, 155, 169, 209, 209, 227, 294, 294, 324, 333, 333, 400, 400, 413, 413, 415, 426, 546, 546, 554, 557, 586, 586, 590, 590, 913, 913, 918, 918, 1033, 1037, 1092, 1199, 1218], "ζ = 1*": [-110, -64, -64, 39, 39, 45, 45, 61, 125, 125, 134, 141, 141, 150, 150, 151, 159, 210, 210, 231, 295, 295, 325, 333, 333, 400, 400, 413, 413, 415, 426, 546, 546, 554, 557, 586, 586, 590, 590, 913, 913, 918, 918, 1033, 1037, 1092, 1199, 1218], "ζ = 3/2": [-110, -46, -46, 27, 27, 47, 47, 75, 124, 124, 134, 142, 142, 144, 144, 149, 151, 211, 211, 234, 296, 296, 325, 332, 332, 400, 400, 414, 414, 415, 426, 546, 546, 555, 556, 587, 587, 589, 589, 913, 913, 918, 918, 1033, 1037, 1092, 1199, 1219]}}, "density_of_states": {"bin_width_cm-1": 100, "percent_of_modes": [8, 19, 15, 13, 5, 11, 4, 2, 2, 6, 4, 7, 0], "percent_imaginary": 3.5}, "mean_frequency_cm-1": null, "zero_point_energy_meV_per_atom": null, "vibrational_entropy_J_per_K_mol_atoms": null, "isochoric_heat_capacity_J_per_K_mol_atoms": null}, "structure": {"cell": {"a": 5.273, "c": 27.755}, "sites": [["Sr", "3a", 0, 0, 0], ["Nb", "6c", 0, 0, 0.127], ["P", "6c", 0, 0, 0.3934], ["O", "6c", 0, 0, 0.3394], ["O", "9d", 0.5, 0, 0.5], ["O", "18h", 0.1591, 0.8409, 0.5868]], "relaxed_in": "r²SCAN", "starting_structure": "a calculated one, made by putting other elements into a structure from the Materials Project or the Crystallography Open Database and relaxing it with the learned potential PET-OMat"}, "ground_state": {"method": "r²SCAN", "program": "our DFT code", "energy_above_hull_meV_per_atom": 32, "magnetic_order": "none"}, "notes_on_the_results": {"notes": ["There are imaginary modes at 4 of the 4 wavevectors that were calculated. The lowest calculated mode is 110i cm⁻¹ at q = (0, 0, 3/2). It has 100% of its kinetic energy on O, and moves the atoms mostly perpendicular to c. O moves furthest. So the crystal would distort at 0 K, unless zero-point motion prevents it. Heat can make such a structure stable, which harmonic phonons can't show.", "The sums over the modes don't count as values, since they need every mode to be real. With every imaginary mode, which is 3.5% of all, taken as a real one of the same size, the sums over the zone give a mean frequency of 432 cm⁻¹, a zero-point energy of 80.4 meV per atom, and at 298 K an entropy of 20.6 and a heat capacity of 17.5 J/(K·mol of atoms). The lowest gap in the spectrum runs from 432 to 515 cm⁻¹."]}, "run_times": {"this_property": ["Our DFT code, r²SCAN single point (16 atoms, 128 k-points): 6 s on 4 vCPUs (AMD EPYC).", "Our DFT code, r²SCAN single point, 54 runs: from 7 s (16 atoms, 128 k-points) to 25 s (32 atoms, 64 k-points) on 16 vCPUs, summing to 14 min.", "Our DFT code, r²SCAN DFPT permittivity and Born charges with their ground state (16 atoms, 64 k-points, further k-points of its own for the field's response): 21 s on 16 vCPUs (Intel Xeon).", "phonopy, phonon spectrum and thermal properties from given force constants (16 atoms): 9 s on 4 vCPUs (Intel Xeon).", "phonopy, phonon density of states from given force constants (16 atoms): 4 s on 4 vCPUs (Intel Xeon).", "phonopy, phonon dispersion from given force constants (16 atoms): 2 s on 4 vCPUs (Intel Xeon).", "Together these used 3.7 vCPU-hours."]}}